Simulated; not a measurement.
{"formula": "Rb2LiAlBi2", "space_group": "Ibam", "property": "refractive index and optical absorption", "method": {"name": "r²SCAN+rVV10 by independent particles, moved to HSE06's gap, without excitons, local fields, phonons or spin–orbit coupling", "program": "dft", "known_error": "In our test on PbTe, whose gap spin–orbit coupling nearly closes, this method falsely made it a solar cell of 28% efficiency."}, "notes": ["If p, d or f levels of Bi form a band edge, spin–orbit coupling mixes them, which can shrink the spread between polarisations.", "The onsets share the error of HSE06's gap. In our tests on 56 compounds of Tl, Pb or Bi, HSE06 without spin–orbit coupling missed the measured gap by 0.5 eV on average, and was usually too wide.", "The remaining notes are on the crystal's structure and ground state.", "The ground state's two gaps alone don't show whether spin–orbit coupling has inverted the bands.", "Without spin–orbit coupling, the gap in r²SCAN+rVV10 of a compound of Pb, Bi or Po can be far wider than the real one, as it is in PbTe and Bi₂Te₃.", "With spin–orbit coupling a gap in r²SCAN+rVV10 is usually too narrow, unless the bands are inverted, so it needn't be nearer the real one than the gap without."], "caution": "Some of these results are doubtful; see the notes after them.", "structure": {"cell": {"a": 6.965, "b": 16.6, "c": 6.958}, "sites": [["Rb", "8j", 0.2332, 0.17, 0], ["Li", "4a", 0, 0, 0.25], ["Al", "4b", 0.5, 0, 0.25], ["Bi", "8j", 0.2282, 0.4065, 0]], "relaxed_in": "r²SCAN+rVV10", "starting_structure": "a calculated one, made by putting other elements into a structure from the Materials Project or the Crystallography Open Database and relaxing it with the learned potential PET-OMat"}, "values": {"refractive_index_at_long_wavelengths": 2.98, "electronic_permittivity": 8.88, "refractive_index_at_589_nm": 3.65, "refractive_index_at_589_nm_by_polarisation": {"along a": 3.62, "along b": 3.5, "along c": 3.81}, "birefringence_at_long_wavelengths": 0.249, "birefringence_at_589_nm": 0.311, "abbe_number": null, "onset_of_direct_absorption_at_1_per_μm_eV": 1.3, "onset_above_band_gap_eV": 0.15, "onset_of_direct_absorption_at_10_per_μm_eV": 1.84, "direct_absorption_at_589_nm_per_μm": 13, "efficiency_of_an_ideal_solar_cell_0.5_μm_thick_by_direct_absorption_percent": 27.9}, "ground_state": {"method": "r²SCAN+rVV10", "program": "dft", "energy_above_hull_meV_per_atom": 0, "magnetic_order": "none"}, "notes_on_the_results": {"notes": ["Spin–orbit coupling takes much of HSE06's gap, so this spectrum, which lacks it, may be far from the real one.", "Every transition is moved up by 0.13 eV, which makes the least direct gap 1.18 eV, as in HSE06. The band gap in HSE06 is 1.15 eV, and without phonons nothing is absorbed between the two.", "The transition across r²SCAN+rVV10's least direct gap, at Γ, is allowed: its Kane energy 2|p|²/m is 3.0 eV, as a mean over polarisations (9.0 along a, 0.00 along b and 0.00 along c). Another strong transition lies only 0.06 eV higher, and isn't counted.", "Some polarisation reaches 1 per μm at 1.23 eV, and at 1.63 eV all of them do, a spread of 0.39 eV. By axis, it is first reached at 1.23 eV along a, 1.63 eV along b and 1.29 eV along c.", "Up to 8 eV, the mean ε₂, smoothed, has a peak of 15 at 3.6 eV.", "Light of 589 nm lies above the direct gap, so the index there is the real part of a complex one, which we haven't tested and which can change fast with the wavelength. The mean index doesn't rise from 656 nm to 486, where it is 3.69 and 3.63, so it has no Abbe number.", "Sunlight (AM1.5G) offers 42.6 mA/cm² above the band gap of 1.15 eV, of which a film 500 nm thick on a mirror, with no reflection at its front, absorbs 35.7. With only the radiative loss of a perfect absorber with that gap, a film's efficiency would be 27.9%.", "Spin–orbit coupling, which is left out, narrows the least direct gap by 0.60 eV, and may move the onsets by as much. A solar cell's efficiency could be far from this one.", "Spin–orbit coupling may invert these bands, which would make this spectrum's edge false."]}, "run_times": {"this_property": ["HSE06 single point with band energies (12 atoms, 48 k-points, bands at 4 k-points): 16 min on 16 vCPUs (AMD EPYC).", "r²SCAN+rVV10 single point with independent-particle optics, 2 runs (12 atoms, 48 k-points): 18 s (1 k-point for the optics, 21 empty bands) and 2.5 min (70 empty bands) on 4 vCPUs (AMD EPYC).", "Together these used 4.5 vCPU-hours."]}}